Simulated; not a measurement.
{"formula": "CuSbS2", "space_group": "Pnma", "property": "the gap in a hybrid whose share of exact exchange follows the crystal's screening", "method": {"name": "a dielectric-dependent hybrid, starting from the crystal as relaxed in r²SCAN+rVV10", "program": "dft", "run_in": "DD-r²SCANH with spin–orbit coupling", "in_general": "DD-r²SCANH is r²SCAN with a share 1/ε∞ of exact exchange at every range. Elements beyond Ni bring spin–orbit coupling, except beside some lanthanides. Zero-point motion, narrowing wide gaps by up to 1 eV, is omitted. Allowing for both, over 39 solids (Riemelmoser et al., 2026, Nat. Commun. 17, 8323) its mean error was 0.1 eV for gaps under 4.5 eV and 0.4 above. HSE06 rivals it only below 2 eV. The DFT code gives the permittivity and the levels, and our own scripts find the band edges among them.", "caveats": ["This hybrid has no fitted number, but its authors chose r²SCAN as its base by agreement with measured band gaps, and this crystal may have been among those compared."]}, "structure": {"cell": {"a": 6.045, "b": 3.772, "c": 14.409}, "sites": [["Cu", "4c", 0.2458, 0.25, 0.1736], ["Sb", "4c", 0.2738, 0.25, 0.9364], ["S", "4c", 0.1216, 0.25, 0.3224], ["S", "4c", 0.378, 0.25, 0.5986]], "relaxed_in": "r²SCAN+rVV10", "starting_structure": "a measured one from the Crystallography Open Database"}, "values": {"band_gap_by_DD-r²SCANH_in_eV": 1.45, "excess_of_the_least_direct_gap_over_the_band_gap_by_DD-r²SCANH_in_eV": 0.03, "electronic_permittivity_by_r²SCAN": 12.33}, "notes_on_the_results": {"notes": ["The DFT code calculated the crystal as relaxed in r²SCAN+rVV10, with no atom moved, in the dielectric-dependent hybrid DD-r²SCANH, which here is r²SCAN with 8.1% exact exchange at every range.", "That share is the inverse of the electronic permittivity, which by perturbation theory in r²SCAN is 12.3, the mean of the principal values 11.8, 12.2 and 13.0.", "Band gap in DD-r²SCANH, with spin–orbit coupling: 1.45 eV, indirect, from Γ to a point near k = (0.49, 0.47, 0.47). The least direct gap is 1.48 eV, at a point near k = (0.13, 0, 0). Without the coupling the band gap is 1.47 eV. The change that the coupling makes was found on a coarser k-mesh. Here k is in the reciprocal axes of the conventional cell."]}, "run_times": {"this_calculation": ["r²SCAN DFPT permittivity and Born charges with their ground state (16 atoms, 80 k-points, 448-point k-mesh for the field's response in a reduced basis): 4.3 min on 16 vCPUs (AMD EPYC).", "r²SCAN-based global hybrid single point with band energies, 2 runs (16 atoms): 1.9 min (18 k-points, bands at 9 k-points) and 2.8 min (64 k-points, bands at 4 k-points) on 16 vCPUs.", "r²SCAN+SOC single point with band energies (16 atoms, 24 k-points, with a search for the band edges over many further k-points): 10 min on 16 vCPUs (AMD EPYC).", "r²SCAN-based global hybrid+SOC single point with band energies (16 atoms, 18 k-points, bands at 2 k-points): 4.0 min on 32 vCPUs (AMD EPYC).", "Together these used 7.2 vCPU-hours."]}}